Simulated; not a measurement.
{"formula": "SnPTe3", "space_group": "Pc", "property": "refractive index and optical absorption", "method": {"name": "r²SCAN+rVV10 by independent particles, moved to HSE06's gap, without excitons, local fields, phonons or spin–orbit coupling", "program": "dft", "known_error": "In our tests on 54 crystals with direct gaps over 1.2 eV, it missed the refractive index measured below the gap by 3% on average, while Abbe numbers were about a quarter too high, and absorption near the edge was often only half the measured."}, "notes": ["Local fields, which are strong in a molecule or a molecular ion, would lower the index most along its bonds, and can halve the birefringence. If p, d or f levels of Te form a band edge, spin–orbit coupling mixes them, which can brighten a weak or forbidden transition, though not one that parity forbids, and can shrink the spread between polarisations.", "The onsets share the error of HSE06's gap. In our tests on 150 semiconductors to which it gave 1 to 4 eV, HSE06 missed the measured gap by 0.3 eV on average, and was up to about 1 eV too narrow in ionic ones.", "Coordinates of k are in the reciprocal axes of the conventional cell.", "The remaining notes are on the crystal's structure and ground state.", "Without spin–orbit coupling, a narrow gap in r²SCAN+rVV10 of a compound of Sb, Te, Hg or Tl can be too wide as well as too narrow."], "caution": "Some of these results are doubtful; see the notes after them.", "structure": {"cell": {"a": 7.403, "b": 8.181, "c": 12.615, "beta": 124.61}, "sites": [["Sn", "2a", 0, 0.1383, 0], ["Sn", "2a", 0.4657, 0.3499, 0.5019], ["P", "2a", 0.0749, 0.346, 0.6428], ["P", "2a", 0.3149, 0.1483, 0.7675], ["Te", "2a", 0.0868, 0.072, 0.2613], ["Te", "2a", 0.3207, 0.4476, 0.1514], ["Te", "2a", 0.4723, 0.0354, 0.6531], ["Te", "2a", 0.5781, 0.272, 0.9808], ["Te", "2a", 0.8036, 0.2177, 0.4332], ["Te", "2a", 0.9006, 0.4521, 0.7472]], "relaxed_in": "r²SCAN+rVV10", "starting_structure": "a guess, made by putting other elements into another crystal's structure, and relaxing or resizing it with learned potentials"}, "values": {"refractive_index_at_long_wavelengths": 3.87, "electronic_permittivity": 15.0, "refractive_index_at_589_nm": 4.77, "refractive_index_at_589_nm_by_polarisation": {"at 6° from c": 4.54, "along b": 4.86, "nearly perpendicular to the bc plane": 4.89}, "birefringence_at_long_wavelengths": 0.188, "birefringence_at_589_nm": 0.348, "abbe_number": null, "onset_of_direct_absorption_at_1_per_μm_eV": 1.23, "onset_above_band_gap_eV": 0.12, "onset_of_direct_absorption_at_10_per_μm_eV": 1.61, "direct_absorption_at_589_nm_per_μm": 29, "efficiency_of_an_ideal_solar_cell_0.5_μm_thick_by_direct_absorption_percent": 28.5}, "ground_state": {"method": "r²SCAN+rVV10", "program": "dft", "energy_above_hull_meV_per_atom": 75, "magnetic_order": "none"}, "notes_on_the_results": {"notes": ["Every transition is moved up by 0.33 eV, which makes the least direct gap 1.22 eV, as in HSE06. The band gap in HSE06 is 1.11 eV, and without phonons nothing is absorbed between the two.", "The transition across r²SCAN+rVV10's least direct gap, at a point near k = (0.23, 0.18, −0.44), is weak: its Kane energy 2|p|²/m is 0.15 eV, as a mean over polarisations. The first transition at that point whose mean Kane energy is 1 eV or more lies 1.10 eV higher.", "Some polarisation reaches 1 per μm at 1.22 eV, and at 1.33 eV all of them do, a spread of 0.11 eV. The first polarisation lies at 55° from a and the last at 11° from c, 81° apart.", "Up to 8 eV, the mean ε₂, smoothed by 0.1 eV, has a peak of 22 at 2.9 eV.", "Light of 589 nm lies above the direct gap, so the index there is the real part of a complex one, which we haven't tested and which can change fast with the wavelength. The mean index doesn't rise from 656 nm to 486, where it is 4.71 and 4.56, so it has no Abbe number.", "Sunlight (AM1.5G) offers 43.9 mA/cm² above the band gap of 1.11 eV, of which a film 500 nm thick on a mirror, with no reflection at its front, absorbs 37.8 by direct transitions. With only the radiative loss of a perfect absorber with that gap, a film's efficiency would be 28.5%.", "Spin–orbit coupling, which is left out, narrows the least direct gap by 0.13 eV, and may move the onsets by as much.", "The remaining notes are on the crystal's structure and ground state.", "Learned potentials relaxed some other structures of this formula and put them higher, and DFT didn't calculate them, so one may still be lower."]}, "run_times": {"this_property": ["HSE06 single point with band energies (20 atoms, 24 k-points, bands at 13 k-points): 2.8 min on 32 vCPUs (Intel Xeon).", "r²SCAN+rVV10 single point with independent-particle optics (20 atoms, 60 k-points, 243 bands, k·p interpolation between the k-points): 2.1 min on 16 vCPUs (Intel Xeon).", "r²SCAN+rVV10 single point with independent-particle optics (20 atoms, 60 k-points, 1 k-point for the optics, 33 empty bands): 54 s on 16 vCPUs (Intel Xeon).", "Together these used 2.3 vCPU-hours."]}}